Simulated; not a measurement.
{"formula": "Na2Li2TcO4", "space_group": "C2/m", "property": "refractive index and optical absorption", "method": {"name": "r²SCAN by independent particles, moved to HSE06's gap, without excitons, local fields, phonons or spin–orbit coupling", "program": "dft", "known_error": "We have no test on magnets, and in our tests on 54 other crystals with direct gaps over 1.2 eV, it missed the refractive index measured below the gap by 3% on average."}, "notes": ["In a magnet one shift for all transitions is crude, and those within an ion's own shell, which colour many such crystals, are missing. Its magnetic order, with its orbitals, has less symmetry than the given structure, and so adds to any difference between polarisations. Domains, or warmth, would average that part out.", "The onsets share the error of HSE06's gap. In our one test on a magnet of a 4d or 5d metal HSE06's gap was about 2 eV wider than the measured one, and in 44 magnetic insulators of 3d metals it missed by 0.7 eV on average.", "The remaining notes are on the crystal's structure and ground state.", "r²SCAN can choose the wrong magnetic order, or give one to a crystal that really has none."], "caution": "Some of these results are doubtful; see the notes after them.", "values": {"refractive_index_at_long_wavelengths": 1.9, "electronic_permittivity": 3.59, "refractive_index_at_589_nm": 1.95, "refractive_index_at_589_nm_by_polarisation": {"at 23° from a": 1.83, "at 3° from b": 2.01, "at 61° from c": 2.02}, "birefringence_at_long_wavelengths": 0.171, "birefringence_at_589_nm": 0.195, "abbe_number": 20, "onset_of_direct_absorption_at_1_per_μm_eV": 3.13, "onset_above_band_gap_eV": 0.08, "onset_of_direct_absorption_at_10_per_μm_eV": 3.89, "direct_absorption_at_589_nm_per_μm": 0, "efficiency_of_an_ideal_solar_cell_0.5_μm_thick_by_direct_absorption_percent": 2.2}, "structure": {"cell": {"a": 10.764, "b": 3.109, "c": 7.689, "beta": 128.35}, "sites": [["Na", "4i", 0.1736, 0, 0.7853], ["Li", "4i", 0.3441, 0, 0.6213], ["Tc", "2a", 0, 0, 0], ["O", "4i", 0.2154, 0, 0.3022], ["O", "4i", 0.4376, 0, 0.111]], "relaxed_in": "r²SCAN", "starting_structure": "a calculated one from the Alexandria database"}, "ground_state": {"method": "r²SCAN", "program": "dft", "energy_above_hull_meV_per_atom": 21, "magnetic_order": "antiferromagnetic"}, "notes_on_the_results": {"notes": ["Every transition is moved up by 1.39 eV, which makes the least direct gap 3.09 eV, as in HSE06. The band gap in HSE06 is 3.05 eV, and without phonons nothing is absorbed between the two.", "The transition across r²SCAN's least direct gap is forbidden or nearly so: its Kane energy 2|p|²/m is under 0.01 eV. The first transition at that point whose mean Kane energy is 1 eV or more lies 2.38 eV higher.", "Some polarisation reaches 1 per μm at 3.11 eV, but from 3.22 to 3.37 eV none does, and only at 3.64 eV do they all. The first polarisation lies at 11° from b and the last at 63° from c, 81° apart. In between, the strongest absorption falls back to 0.26 per μm, at 3.29 eV.", "Up to 10 eV, the mean ε₂, smoothed by 0.1 eV, has 6 peaks, of which the lowest in energy and the most prominent are 1.8 at 4.0 eV, 3.6 at 5.5 eV, 3.6 at 6.3 eV and 4.4 at 7.6 eV.", "Sunlight (AM1.5G) offers 1.6 mA/cm² above the band gap of 3.05 eV, of which a film 500 nm thick on a mirror, with no reflection at its front, absorbs 0.9. With only the radiative loss of a perfect absorber with that gap, a film's efficiency would be 2.2%.", "A weaker band lies below the main absorption, and the onset at 1 per μm may be either's.", "The remaining notes are on the crystal's structure and ground state.", "In its magnetic order, a distortion shifts atoms by up to 0.03 Å, which is averaged out in the structure that is given.", "Without a U, the gap in r²SCAN of a compound with moments on an open d shell can be several times too narrow."]}, "run_times": {"this_property": ["HSE06 single point with band energies (36 atoms, 24 k-points, bands at 5 k-points, spin-polarised): 2.1 min on 16 vCPUs (Intel Xeon).", "r²SCAN single point with independent-particle optics (36 atoms, 120 k-points, 240 bands, k·p interpolation between the k-points, spin-polarised): 2.9 min on 16 vCPUs (Intel Xeon).", "r²SCAN single point with independent-particle optics (36 atoms, 120 k-points, 1 k-point for the optics, 69 empty bands, spin-polarised): 2.2 min on 16 vCPUs (Intel Xeon).", "Together these used 1.9 vCPU-hours."]}}